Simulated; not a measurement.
{"formula": "NaPtTeO6", "space_group": "P-31c", "property": "electric field gradients and quadrupole couplings", "method": {"name": "r²SCAN", "program": "dft", "known_error": "In our tests on 74 crystals, none a known magnet or with a U, 83 quadrupole couplings lay typically 10% from the measured ones, but small ones can be far off, and in four salts with nearly degenerate d orbitals Fe's Mössbauer splittings were mostly 1.6 to 3 times too large."}, "notes": ["The gradients are for atoms at rest. Vzz is the tensor's principal value of largest size. A coupling is the size of eQVzz/h, for the isotope's tabulated quadrupole moment Q (Stone, IAEA, INDC(NDS)-0833, 2021).", "Spin–orbit coupling is left out, which can move the gradients at and beside Pt and Te. In our tests it moved some heavy elements' by next to nothing, and Bi's in Bi₂Se₃ by over half.", "The gradients are those of the magnetic state, whose order, uneven filling of the orbitals or slight distortion can give a site a gradient or an asymmetry that the structure's symmetry forbids. Where it makes a site's atoms differ, the largest is given. An NQR line leaves out the hyperfine field of that order, which would split it.", "The remaining notes are on the crystal's structure and ground state.", "Without a U, r²SCAN can turn an insulating oxide or halide with moments into a metal.", "r²SCAN can give a metal moments that are too large, or that the real one lacks, and can choose the wrong order."], "caution": "Some of these results are doubtful; see the notes after them.", "structure": {"cell": {"a": 5.189, "c": 10.108}, "sites": [["Na", "2b", 0, 0, 0], ["Pt", "2c", "1/3", "2/3", 0.25], ["Te", "2d", "2/3", "1/3", 0.25], ["O", "12i", 0.005, 0.3693, 0.6446]], "relaxed_in": "r²SCAN", "starting_structure": "a calculated one from the Alexandria database"}, "values": {"sites": {"Na": {"Vzz_1e21_V_per_m2": -0.41, "asymmetry": 0.01, "Vzz_axis": "along c", "isotope": "23Na", "quadrupole_coupling_size_MHz": 1.03, "highest_NQR_line_MHz": 0.514}, "Pt": {"Vzz_1e21_V_per_m2": null}, "Te": {"Vzz_1e21_V_per_m2": 8.18, "asymmetry": 0.01}, "O": {"Vzz_1e21_V_per_m2": -11.3, "asymmetry": 0.82, "isotope": "17O", "quadrupole_coupling_size_MHz": 6.98, "highest_NQR_line_MHz": 1.9}}}, "ground_state": {"method": "r²SCAN", "program": "dft", "energy_above_hull_meV_per_atom": 43, "magnetic_order": "ferromagnetic", "kind_of_order_is_decided_in_this_method": false}, "notes_on_the_results": {"notes": ["In 10²¹ V/m², Vzz comes out as −4.51 (asymmetry 0.03) at Pt. That isn't given as a value, since it's what is left of large parts that cancel, on which our codes have disagreed.", "Among the atoms of Na, Vzz lies along 2 different directions.", "At Te and O, a coarser mesh of k-points may change the gradient by up to a quarter, or by 0.04 × 10²¹ V/m² where it is small.", "Where the asymmetry is near 1, Vzz's sign and axis say little.", "The remaining notes are on the crystal's structure and ground state.", "The magnetic order is undecided, since the lowest states are too close to rank with confidence."]}, "run_times": {"this_property": ["r²SCAN single point with electric field gradients, 2 runs (18 atoms, spin-polarised): 74 s (360 k-points) and 2.3 min (768 k-points) on 16 vCPUs (Intel Xeon)."]}}